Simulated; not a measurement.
{"formula": "MgCo5(P2O7)4", "space_group": "P-1", "property": "electric field gradients and quadrupole couplings", "method": {"name": "r²SCAN+U (U = 2.3 eV on Co)", "program": "dft", "known_error": "In our tests on 74 crystals, none a known magnet or with a U, 83 quadrupole couplings lay typically 10% from the measured ones, but small ones can be far off, and in four salts with nearly degenerate d orbitals Fe's Mössbauer splittings were mostly 1.6 to 3 times too large."}, "notes": ["The gradients are for atoms at rest. Vzz is the tensor's principal value of largest size. A coupling is the size of eQVzz/h, for the isotope's tabulated quadrupole moment Q (Stone, IAEA, INDC(NDS)-0833, 2021). A site's number counts its element's sites in the structure's order.", "The gradients are those of the magnetic state, whose order, uneven filling of the orbitals or slight distortion can give a site a gradient or an asymmetry that the structure's symmetry forbids. Where it makes a site's atoms differ, the largest is given. An NQR line leaves out the hyperfine field of that order, which would split it.", "The remaining notes are on the crystal's structure and ground state.", "In our tests on oxides, the gap in r²SCAN with a U missed measured ones by 0.5 eV on average, and was about as often too wide as too narrow.", "r²SCAN+U can choose the wrong magnetic order, or give one to a crystal that really has none."], "caution": "Some of these results are doubtful; see the notes after them.", "structure": {"cell": {"a": 7.479, "b": 7.859, "c": 9.741, "alpha": 75.47, "beta": 87.68, "gamma": 88.77}, "sites": [["Mg", "1a", 0, 0, 0], ["Co", "1f", 0.5, 0, 0.5], ["Co", "2i", 0.2274, 0.6758, 0.5688], ["Co", "2i", 0.3004, 0.5897, 0.1187], ["P", "2i", 0.1084, 0.3584, 0.8003], ["P", "2i", 0.1656, 0.3069, 0.5149], ["P", "2i", 0.3339, 0.8943, 0.235], ["P", "2i", 0.4476, 0.7714, 0.8185], ["O", "2i", 0.0106, 0.2727, 0.4236], ["O", "2i", 0.0634, 0.549, 0.1619], ["O", "2i", 0.0653, 0.2864, 0.6648], ["O", "2i", 0.1548, 0.2035, 0.9175], ["O", "2i", 0.1631, 0.9389, 0.1606], ["O", "2i", 0.2321, 0.4963, 0.4639], ["O", "2i", 0.2519, 0.4955, 0.7483], ["O", "2i", 0.2949, 0.7347, 0.93], ["O", "2i", 0.3084, 0.1718, 0.5223], ["O", "2i", 0.3216, 0.8693, 0.3965], ["O", "2i", 0.3809, 0.8081, 0.6665], ["O", "2i", 0.4035, 0.3642, 0.1508], ["O", "2i", 0.4276, 0.7322, 0.2005], ["O", "2i", 0.4755, 0.0459, 0.1723]], "relaxed_in": "r²SCAN+U (U = 2.3 eV on Co)", "starting_structure": "a calculated one from the Materials Project"}, "values": {"sites": {"Mg": {"Vzz_1e21_V_per_m2": 5.38, "asymmetry": 0.21, "isotope": "25Mg", "quadrupole_coupling_size_MHz": 25.9, "highest_NQR_line_MHz": 7.69}, "Co1": {"Vzz_1e21_V_per_m2": -9.96, "asymmetry": 0.43, "Vzz_axis": "at 89° to its shortest bond (to O)", "isotope": "59Co", "quadrupole_coupling_size_MHz": 101, "highest_NQR_line_MHz": 21.3}, "Co2": {"Vzz_1e21_V_per_m2": 20.6, "asymmetry": 0.15, "Vzz_axis": "towards a neighbouring O", "isotope": "59Co", "quadrupole_coupling_size_MHz": 209, "highest_NQR_line_MHz": 44.7}, "Co3": {"Vzz_1e21_V_per_m2": 14.7, "asymmetry": 0.77, "Vzz_axis": "at 54° to its shortest bond (to O)", "isotope": "59Co", "quadrupole_coupling_size_MHz": 149, "highest_NQR_line_MHz": 29.9}, "P1": {"Vzz_1e21_V_per_m2": 5.93, "asymmetry": 0.95}, "P2": {"Vzz_1e21_V_per_m2": 4.74, "asymmetry": 0.79}, "P3": {"Vzz_1e21_V_per_m2": 5.48, "asymmetry": 0.69}, "P4": {"Vzz_1e21_V_per_m2": 4.68, "asymmetry": 0.17}, "O1": {"Vzz_1e21_V_per_m2": 9.41, "asymmetry": 0.36, "isotope": "17O", "quadrupole_coupling_size_MHz": 5.82, "highest_NQR_line_MHz": 1.7}, "O2": {"Vzz_1e21_V_per_m2": 9.66, "asymmetry": 0.42, "isotope": "17O", "quadrupole_coupling_size_MHz": 5.98, "highest_NQR_line_MHz": 1.74}, "O3": {"Vzz_1e21_V_per_m2": 13.4, "asymmetry": 0.35, "isotope": "17O", "quadrupole_coupling_size_MHz": 8.31, "highest_NQR_line_MHz": 2.44}, "O4": {"Vzz_1e21_V_per_m2": 8.02, "asymmetry": 0.2, "isotope": "17O", "quadrupole_coupling_size_MHz": 4.96, "highest_NQR_line_MHz": 1.48}, "O5": {"Vzz_1e21_V_per_m2": 9.04, "asymmetry": 0.23, "isotope": "17O", "quadrupole_coupling_size_MHz": 5.59, "highest_NQR_line_MHz": 1.66}, "O6": {"Vzz_1e21_V_per_m2": 9.23, "asymmetry": 0.18, "isotope": "17O", "quadrupole_coupling_size_MHz": 5.71, "highest_NQR_line_MHz": 1.7}, "O7": {"Vzz_1e21_V_per_m2": 8.79, "asymmetry": 0.63, "isotope": "17O", "quadrupole_coupling_size_MHz": 5.44, "highest_NQR_line_MHz": 1.53}, "O8": {"Vzz_1e21_V_per_m2": 9.44, "asymmetry": 0.46, "isotope": "17O", "quadrupole_coupling_size_MHz": 5.84, "highest_NQR_line_MHz": 1.69}, "O9": {"Vzz_1e21_V_per_m2": 9.73, "asymmetry": 0.23, "isotope": "17O", "quadrupole_coupling_size_MHz": 6.02, "highest_NQR_line_MHz": 1.79}, "O10": {"Vzz_1e21_V_per_m2": 9.26, "asymmetry": 0.58, "isotope": "17O", "quadrupole_coupling_size_MHz": 5.73, "highest_NQR_line_MHz": 1.63}, "O11": {"Vzz_1e21_V_per_m2": 9.48, "asymmetry": 0.45, "isotope": "17O", "quadrupole_coupling_size_MHz": 5.87, "highest_NQR_line_MHz": 1.7}, "O12": {"Vzz_1e21_V_per_m2": 10.8, "asymmetry": 0.19, "isotope": "17O", "quadrupole_coupling_size_MHz": 6.67, "highest_NQR_line_MHz": 1.99}, "O13": {"Vzz_1e21_V_per_m2": 8.27, "asymmetry": 0.42, "isotope": "17O", "quadrupole_coupling_size_MHz": 5.12, "highest_NQR_line_MHz": 1.49}, "O14": {"Vzz_1e21_V_per_m2": 14.7, "asymmetry": 0.27, "isotope": "17O", "quadrupole_coupling_size_MHz": 9.07, "highest_NQR_line_MHz": 2.68}}}, "ground_state": {"method": "r²SCAN+U", "program": "dft", "energy_above_hull_meV_per_atom": 80, "magnetic_order": "antiferromagnetic", "kind_of_order_is_decided_in_this_method": false}, "notes_on_the_results": {"notes": ["By Löwdin's projections, Co1's d orbitals hold 7.18 electrons, and dxy + dx²−y² − (dxz + dyz)/2 − dz² is −0.37, with z along the axis of Vzz; Co2's d orbitals hold 6.86 electrons, and dxy + dx²−y² − (dxz + dyz)/2 − dz² is +0.68, with z along the axis of Vzz; Co3's d orbitals hold 6.87 electrons, and dxy + dx²−y² − (dxz + dyz)/2 − dz² is +0.56, with z along the axis of Vzz. These counts move charge from anions to cations, so they compare only between sites with like neighbours, and to about 0.03 electron. A positive imbalance makes Vzz more positive, but uneven p orbitals, which aren't counted, often outweigh it.", "Where the asymmetry is near 1, Vzz's sign and axis say little.", "The remaining notes are on the crystal's structure and ground state.", "The crystal's relaxation began in space group P1 with 42 atoms in the primitive cell, and ended within 0.03 Å of the higher symmetry of space group P-1.", "The electrons with a U may settle in several states, and this is the lowest that a search found in this cell."]}, "run_times": {"this_property": ["r²SCAN+U single point with electric field gradients (84 atoms, 48 k-points, spin-polarised): 27 min on 16 vCPUs (AMD EPYC).", "r²SCAN+U single point (84 atoms, 48 k-points, spin-polarised): 13 min on 32 vCPUs (AMD EPYC).", "Together these used 14 vCPU-hours."]}}